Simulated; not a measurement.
{"formula": "K2Cd3Br8", "space_group": "C2/m", "property": "effective masses", "method": {"name": "r²SCAN+rVV10 without spin–orbit coupling or phonons, as the bare bands' conductivity masses, averaged over each edge's carriers at 300 K", "program": "The DFT code and BoltzTraP2 26.3.1", "known_error": "We have no test on bands as narrow as its holes', whose masses depend strongly on the functional, and whose real carriers often hop as small polarons, while in our tests the electrons' masses of 12 semiconductors were 8% off HSE06's."}, "notes": ["A carrier's mass is the harmonic mean over directions.", "The distance to the next band is the least at one k-point, among the states within 0.1 eV of the edge.", "Values are capped at 50 mₑ. A heavier mass is only rough, and the interpolation's noise can make it far too light.", "Coordinates of k are in the reciprocal axes of the conventional cell.", "The remaining notes are on the crystal's structure and ground state.", "The gap of a halide in r²SCAN+rVV10 is typically 25 to 35% too narrow, by our tests."], "caution": "Some of these results are doubtful; see the notes after them.", "structure": {"cell": {"a": 15.673, "b": 8.107, "c": 7.072, "beta": 107.77}, "sites": [["K", "4i", 0.2611, 0, 0.833], ["Cd", "2a", 0, 0, 0], ["Cd", "4h", 0, 0.2597, 0.5], ["Br", "4i", 0.104, 0, 0.4042], ["Br", "4i", 0.3864, 0, 0.5503], ["Br", "8j", 0.1019, 0.2377, 0.8957]], "relaxed_in": "r²SCAN+rVV10", "starting_structure": "a calculated one from the Alexandria database"}, "values": {"electron_mass_mₑ": 0.39, "electron_masses_by_direction_mₑ": {"along b": 0.35, "at 8° from c": 0.4, "at 8° from the normal to the bc plane": 0.42}, "electron_density_of_states_mass_mₑ": 0.38, "effective_density_of_conduction_states_at_300_K_per_cm3": 5.9e+18, "conduction_bottom_at": "Γ", "distance_to_the_next_conduction_band_eV": 0.95, "hole_mass_mₑ": 5.9, "hole_masses_by_direction_mₑ": {"along b": 3.5, "along c": 4.7, "normal to the bc plane": "over 50"}, "hole_density_of_states_mass_mₑ": 12, "effective_density_of_valence_states_at_300_K_per_cm3": 1e+21, "valence_top_at": "near k = (0.24, 0.51, 0.21)", "distance_to_the_next_valence_band_eV": 0.04}, "ground_state": {"method": "r²SCAN+rVV10", "program": "dft", "energy_above_hull_meV_per_atom": 34, "magnetic_order": "none"}, "notes_on_the_results": {"notes": ["The valence band comes within 0.02 eV of its top at a point near k = (0.33, 0.48, −0.22) too.", "Holes, whose edge lies at a point near k = (0.24, 0.51, 0.21): 3.47 mₑ along b, 4.69 along c and 97 normal to the bc plane, with a harmonic mean of 5.87. Their band comes within 0.02 eV of that edge at a point near k = (0.33, 0.48, −0.22). Their density-of-states mass, with all bands and valleys, is 11.8 mₑ. At the edge's own wavevector, the next band lies 0.17 eV lower. Among the states within 0.1 eV of the edge, that vertical distance falls to about 0.04 eV.", "HSE06 puts the valence top at zone-boundary point k = (0, 0, 0.5), so the holes' masses may differ from these.", "With spin–orbit coupling the valence top is at Γ, so the holes' masses may differ from these."]}, "run_times": {"this_property": ["r²SCAN+rVV10 single point with band energies, 6 runs (13 atoms, 24 k-points): from 6 s (bands at 26 k-points) to 21 s (bands at 320 k-points) on 16 vCPUs, summing to 73 s.", "r²SCAN+rVV10 single point with band energies (13 atoms, 24 k-points, bands at 1 k-point): 9 s on 4 vCPUs (AMD EPYC).", "BoltzTraP2, band interpolation and Boltzmann transport (13 atoms, 9 bands, 568 irreducible k-points): 28 s on 4 vCPUs (AMD EPYC).", "Together these used 22 vCPU-minutes."]}}